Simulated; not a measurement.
{"formula": "RbKGeS3", "space_group": "C2/m", "property": "electric field gradients and quadrupole couplings", "method": {"name": "r²SCAN+rVV10", "program": "dft", "known_error": "In our tests on 74 crystals, 83 quadrupole couplings of various elements lay typically 10% from the measured ones, and within 25% four times in five, though small ones can be far off."}, "notes": ["The gradients are for atoms at rest. Vzz is the tensor's principal value of largest size. A coupling is the size of eQVzz/h, for the isotope's tabulated quadrupole moment Q (Stone, IAEA, INDC(NDS)-0833, 2021). A site's number counts its element's sites in the structure's order.", "The remaining notes are on the crystal's structure and ground state.", "The gap in r²SCAN+rVV10 is typically 20 to 30% too narrow, by our tests."], "caution": "Some of these results are doubtful; see the notes after them.", "values": {"sites": {"Rb": {"Vzz_1e21_V_per_m2": 3.06, "asymmetry": 0.06, "isotope": "87Rb", "quadrupole_coupling_size_MHz": 9.88, "highest_NQR_line_MHz": 4.94}, "K": {"Vzz_1e21_V_per_m2": -0.89, "asymmetry": 0.95, "Vzz_axis": "at 42° to its shortest bond (to S)", "isotope": "39K", "quadrupole_coupling_size_MHz": 1.3, "highest_NQR_line_MHz": 0.74}, "Ge": {"Vzz_1e21_V_per_m2": -9.33, "asymmetry": 0.78, "isotope": "73Ge", "quadrupole_coupling_size_MHz": 44.2, "highest_NQR_line_MHz": 6.99}, "S1": {"Vzz_1e21_V_per_m2": -14.2, "asymmetry": 0.53, "isotope": "33S", "quadrupole_coupling_size_MHz": 23.8, "highest_NQR_line_MHz": 12.4}, "S2": {"Vzz_1e21_V_per_m2": 16.8, "asymmetry": 0.13, "isotope": "33S", "quadrupole_coupling_size_MHz": 28.2, "highest_NQR_line_MHz": 14.2}, "S3": {"Vzz_1e21_V_per_m2": 16.5, "asymmetry": 0.12, "isotope": "33S", "quadrupole_coupling_size_MHz": 27.7, "highest_NQR_line_MHz": 13.9}}}, "structure": {"cell": {"a": 13.224, "b": 6.764, "c": 9.521, "beta": 126.28}, "sites": [["Rb", "4i", 0.1937, 0, 0.8167], ["K", "4i", 0.4177, 0, 0.636], ["Ge", "4i", 0.124, 0, 0.1902], ["S", "4g", 0, 0.2485, 0], ["S", "4i", 0.1192, 0, 0.4124], ["S", "4i", 0.3047, 0, 0.2363]], "relaxed_in": "r²SCAN+rVV10", "starting_structure": "a calculated one, made by putting other elements into a structure from the Materials Project or the Crystallography Open Database and relaxing it with the learned potential PET-OMat"}, "ground_state": {"method": "r²SCAN+rVV10", "program": "dft", "energy_above_hull_meV_per_atom": 0, "magnetic_order": "none"}, "notes_on_the_results": {"notes": ["Where the asymmetry is near 1, Vzz's sign and axis say little."]}, "run_times": {"this_property": ["r²SCAN+rVV10 single point with electric field gradients (12 atoms, 120 k-points): 16 s on 16 vCPUs (Intel Xeon)."]}}